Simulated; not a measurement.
{"formula": "Be2C", "space_group": "Fm-3m", "property": "point defect", "of": {"defect": "P on C's site"}, "method": {"name": "r²SCAN supercell at one k-point, searched from several starting structures in PBEsol, corrected for its size, and set against HSE06's band edges", "program": "VASP 6.6.1, with our DFT code for the band edges and the permittivity, and pydefect 0.10.1 for the correction"}, "notes": ["Charges from +1 to −1 were calculated, in a supercell of 108 atoms whose images lie 9.7 Å apart. There, at one mean-value k-point, away from Γ, VASP relaxed nine defect structures with PBEsol, and then, with r²SCAN, the best at each charge that the defect held. A relaxation stops, often at its first step in the second functional, once it is predicted to gain under 4 meV more in the first or 8 meV in the second, and that gain is counted. One that runs out of steps may have up to 50 meV left. The size correction (after Kumagai and Oba) uses a static permittivity of 14.5.", "Aligned by the mean electrostatic potential, HSE06's valence-band top lies 0.45 eV below r²SCAN's, and its conduction-band bottom 0.06 eV below r²SCAN's, whose gap is 1.52 eV with the supercell's settings. Unless it is said below, a deep level stays put while those edges move, so its depth changes by that edge's shift.", "Only the nearest neighbours are listed, so longer bonds may be left out.", "The remaining notes are on the crystal's structure and ground state.", "The gap in r²SCAN is typically 20 to 30% too narrow, by our tests."], "caution": "Some of these results are doubtful; see the notes after them.", "values": {"host_band_gap_eV": 1.91, "stable_charges": [1, 0], "transition_levels": [{"charges": "+1/0", "above_valence_band_eV": 1.89, "below_conduction_band_eV": 0.02, "kind": "shallow donor"}], "formation_energy_with_fermi_level_at_valence_band_top_eV": {"+1": 1.75, "0": 3.65}, "formation_energy_with_fermi_level_in_mid_gap_eV": 2.71, "growth_for_these_energies": {"favours_the_defect": "most", "chemical_potentials_from_elements_at_0_K_eV": {"P": -0.83, "C": -0.87}, "in_equilibrium_with": ["elemental Be", "solid Be₃P₂ (structure by analogy)"]}}, "structure": {"cell": {"a": 4.321}, "sites": [["Be", "8c", 0.25, 0.25, 0.25], ["C", "4a", 0, 0, 0]], "relaxed_in": "r²SCAN", "starting_structure": "a measured one from the Crystallography Open Database"}, "ground_state": {"method": "r²SCAN", "program": "our DFT code", "energy_above_hull_meV_per_atom": 0, "magnetic_order": "none"}, "notes_on_the_results": {"notes": ["The level (+1/0) is shallow: no deeper state of its electron was found by a search that began in PBEsol, and a hydrogen-like model with a calculated band mass of 0.29 free-electron masses binds it by roughly 0.019 eV.", "At a charge of +1, it has 8 Be at 2.06 Å, where C had 8 Be at 1.87 Å.", "At a charge of −1 the extra electrons spread widely from each of the search's usual starting structures that settled in PBEsol, whose conduction band lies too low. So three distorted starting structures were relaxed again at a k-point where that band lies 0.92 eV higher. None gave a settled structure with those electrons localised in the gap. A DX centre isn't ruled out."], "on_the_method": {"known_error": "Twenty donors' levels were 0.15 eV from measured ones on average, but the seven deeper than 0.1 eV were 0.4 off and the worst 1.4; formation energies were 0.5 eV off for Schottky and Frenkel pairs, nearly all in halides, and a like calculation of neutral oxygen vacancies was 0.8 eV off."}}, "run_times": {"this_property": ["Our DFT code, r²SCAN single point (3 atoms, 432 k-points): 4 s on 4 vCPUs (AMD EPYC).", "Our DFT code, HSE06 single point with band energies (3 atoms, 432 k-points, bands at 1 k-point): 5 s on 16 vCPUs (AMD EPYC).", "Our DFT code, r²SCAN single point with band energies (3 atoms, 10×10×10 k-mesh, bands at 4 k-points): 4 s on 4 vCPUs (AMD EPYC).", "Our DFT code, r²SCAN DFPT Γ-point phonons, permittivity and Born charges with their ground state (3 atoms, 432 k-points, further k-points of its own for the field's response): 6 s on 4 vCPUs (AMD EPYC).", "pydefect, finite-size charge corrections, 8 runs: 2 s each on 4 vCPUs, summing to 16 s.", "Its runs, timed or not, include those on the perfect crystal, and any on an element, but not those behind its hull of competing phases."]}}